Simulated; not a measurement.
{"formula": "Rb2AgPu3O12", "space_group": "R-3m", "property": "magnetic ground state among collinear orders", "method": {"name": "r²SCAN+U (U = 1 eV on Pu)", "program": "dft", "known_error": "Our tests don't give its error for the magnetic order of a compound of Np or Pu, and it can choose the wrong order, or give one to a crystal that really has none."}, "notes": ["The moments are spins alone, and a site's is that within a sphere whose radius is about 0.4 of its atom's shortest bond.", "A label such as O1 counts that element's sites, in the structure's order.", "The values with spin–orbit coupling rest on a further run, with no atom moved and the spins started along c. All the others leave it out. A small change in an actinide's spin doesn't show that the coupling matters little.", "The moments on plutonium are the spins alone, without the orbital moment, which opposes the spin and is usually as large or larger. The real moments on plutonium, and their order, may be quite different, or they may vanish.", "With spin–orbit coupling a gap in r²SCAN+U is usually too narrow, so it needn't be nearer the real one than the gap without."], "caution": "Some of these results are doubtful; see the notes after them.", "values": {"magnetic_order": "ferrimagnetic", "kind_of_order_is_decided_in_this_method": false, "net_moment_μB_per_formula_unit": 1.0, "magnetisation_T": 0.037, "site_moments_μB": {"Pu": [1.05, -1.07], "O1": [-0.01, -0.09], "O2": [0.05, -0.05]}, "with_spin_orbit": {"sizes_of_spin_moments_μB": {"Pu": 1.01}, "net_spin_moment_μB_per_formula_unit": 0.97}, "without_it_on_the_same_k_points": {"sizes_of_spin_moments_μB": {"Pu": 1.05}, "net_spin_moment_μB_per_formula_unit": 1.0}, "list_of_orders": [{"order": "the ground state's order (spins opposed in 2/3 of the Pu–Pu pairs at 3.99 Å, 2/3 at 6.10 Å and 2/3 at 6.92 Å)", "energy_meV_per_magnetic_atom": -11.6}, {"order": "spins opposed in 2/3 of the Pu–Pu pairs at 3.99 Å, 1/3 at 6.10 Å and 2/3 at 6.92 Å", "energy_meV_per_magnetic_atom": -11.6}, {"order": "spins opposed in 2/3 of the Pu–Pu pairs at 3.99 Å, 1/3 at 6.10 Å and 1/3 at 6.92 Å", "energy_meV_per_magnetic_atom": -11.1}, {"order": "spins opposed in none of the Pu–Pu pairs at 3.99 Å, all at 6.10 Å and none at 6.92 Å", "energy_meV_per_magnetic_atom": -0.2}, {"order": "parallel spins", "energy_meV_per_magnetic_atom": 0}]}, "structure": {"cell": {"a": 7.987, "c": 16.934}, "sites": [["Rb", "6c", 0, 0, 0.3857], ["Ag", "3a", 0, 0, 0], ["Pu", "9d", 0.5, 0, 0.5], ["O", "18h", 0.1284, 0.8716, 0.1719], ["O", "18h", 0.1598, 0.8402, 0.9401]], "relaxed_in": "r²SCAN+U (U = 1 eV on Pu)", "starting_structure": "a calculated one from the Alexandria database"}, "ground_state": {"method": "r²SCAN+U", "program": "dft", "energy_above_hull_meV_per_atom": 101}, "notes_on_the_results": {"notes": ["By their coarse meshes of k-points, the list's energies can be several meV off.", "The magnetic order is undecided, since the lowest states are too close to rank with confidence. One of them has opposed spins and no net moment, and the values are for another. Spins are opposed in 2/3 of the Pu–Pu pairs at 3.99 Å. The pairs that O bridges at over 140° are Pu–O–Pu at 3.99 Å (145°), 2/3 opposed.", "This is the lowest state found from six collinear starts. The list's distances and energies, per Pu, are from rougher runs with fewer k-points, on the structure relaxed from parallel spins. With the full k-points, and relaxed only where that promised a gain, this state lies 11.6 meV per Pu below parallel spins. Relaxing this order promised next to no gain, so its structure is the one to which the parallel start relaxed. The list leaves out the state without moments, which lies at +915.", "The electrons with a U may settle in several states, and this is the lowest that a search found in this cell."]}}